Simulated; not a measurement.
{"formula": "InNbF6", "space_group": "R-3m", "property": "electric field gradients and quadrupole couplings", "method": {"name": "r²SCAN", "program": "dft", "known_error": "In our tests on 74 crystals, 83 quadrupole couplings of various elements lay typically 10% from the measured ones, and within 25% four times in five, though small ones can be far off."}, "notes": ["The gradients are for atoms at rest. Vzz is the tensor's principal value of largest size. A coupling is the size of eQVzz/h, for the isotope's tabulated quadrupole moment Q (Stone, IAEA, INDC(NDS)-0833, 2021).", "Spin–orbit coupling is left out, which can move the gradients at and beside In. In our tests it moved some heavy elements' by next to nothing, and Bi's in Bi₂Se₃ by over half.", "The remaining notes are on the crystal's structure and ground state.", "The gap of a halide in r²SCAN is typically 25 to 35% too narrow, by our tests."], "values": {"sites": {"In": {"Vzz_1e21_V_per_m2": 2.15, "asymmetry": 0.0, "Vzz_axis": "along c", "isotope": "115In", "quadrupole_coupling_size_MHz": 40.2, "highest_NQR_line_MHz": 6.7}, "Nb": {"Vzz_1e21_V_per_m2": -1.9, "asymmetry": 0.0, "isotope": "93Nb", "quadrupole_coupling_size_MHz": 14.7, "highest_NQR_line_MHz": 2.45}, "F": {"Vzz_1e21_V_per_m2": 3.52, "asymmetry": 0.45}}}, "structure": {"cell": {"a": 7.692, "c": 7.878}, "sites": [["In", "3a", 0, 0, 0], ["Nb", "3b", 0, 0, 0.5], ["F", "18h", 0.1157, 0.8843, 0.6424]], "relaxed_in": "r²SCAN", "starting_structure": "a calculated one from the Alexandria database"}, "ground_state": {"method": "r²SCAN", "program": "dft", "energy_above_hull_meV_per_atom": 10, "magnetic_order": "none"}, "notes_on_the_results": {"notes": ["By Löwdin's projections, In's p orbital along the axis of Vzz holds 0.12 electrons, and the two across it 0.15 each on average. These counts move charge from anions to cations, so they compare only between sites with like neighbours, and to about 0.03 electron. In our tests an imbalance of under 0.2 electron followed the gradient poorly.", "The remaining notes are on the crystal's structure and ground state.", "The crystal lies 10 meV per atom above another structure of this formula, one from our own calculations in space group P2/c."]}, "run_times": {"this_property": ["r²SCAN single point with electric field gradients (8 atoms, 7×7×7 k-mesh): 7 s on 4 vCPUs (AMD EPYC).", "r²SCAN single point (8 atoms, 7×7×7 k-mesh): 8 s on 4 vCPUs (AMD EPYC).", "Together these used 60 vCPU-seconds."]}}